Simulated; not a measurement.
{"formula": "Li2PtGa", "space_group": "F-43m", "property": "orbital make-up of the electronic states", "method": {"name": "r²SCAN, with Löwdin's projections of the states", "program": "our DFT code", "known_error": "In our tests on 61 crystals, our DFT code and VASP agreed within 0.05 eV on a centre and 1 point on a share nine times in ten, but another choice of orbitals often changes a share by 10 to 60% of itself, and typically moves a centre by 0.1 eV, or by 0.3 for an early metal's d and 0.7 for a metal's p."}, "notes": ["Our DFT code projects the states on free atoms' orbitals, made orthogonal by Löwdin's method, and our own script averages over energy, so counts and shares are approximate.", "A shell's centre is the mean energy of the middle 80% of its filled states, over all its element's atoms, and its marks are the means around their 10% and 90% points. Its count includes its share of the bonds, so a formally empty shell has one too.", "Energies are from the Fermi level, and states are counted down to −12 eV, or −17 for Ga 4s and Ga 4p. A shell may have gaps between its marks, so its centre is a mean and needn't be a level. Weight in a distant band can pull a mark far out, and the centre too.", "Densities of states are of both spins, and are converged to about 5%, except beside narrow peaks and in dips. Those at the Fermi level are averaged over about 0.1 eV, so beside a steep edge they take in its tail.", "The rest of the states lies in shells that aren't named, such as most elements' outer s, or in no orbital, as between the atoms. Most metals' empty p shells aren't projected on, so their neighbours' counts and shares take in part of that weight.", "These states are calculated without spin–orbit coupling, which would split Pt 5d."], "values": {"filled_shells": {"Pt 5d": {"electrons_per_atom": 9.2, "centre_eV": -3.42, "lower_mark_eV": -4.5, "upper_mark_eV": -2.3}, "Ga 4s": {"electrons_per_atom": 1.3, "centre_eV": -6.83, "lower_mark_eV": -8.4, "upper_mark_eV": -1.8}, "Ga 4p": {"electrons_per_atom": 2.6, "centre_eV": -3.04, "lower_mark_eV": -5.1, "upper_mark_eV": -0.4}}, "states_at_the_fermi_level_per_eV_per_atom": 0.33, "mean_states_per_eV_per_atom_in_ranges_from_the_fermi_level": {"−1.5 to 0 eV": 0.27, "−0.3 to 0 eV": 0.31, "0 to 0.3 eV": 0.32, "0 to 1.5 eV": 0.29}, "shares_at_the_fermi_level_percent": {"Ga 4p": 54, "Pt 5d": 23, "Ga 4s": 5, "the rest": 18}, "states_at_the_fermi_level_per_eV_per_atom_of_its_element": {"Pt 5d": 0.3, "Ga 4s": 0.064, "Ga 4p": 0.7}}, "structure": {"cell": {"a": 6.013}, "sites": [["Li", "4a", 0, 0, 0], ["Li", "4c", 0.25, 0.25, 0.25], ["Pt", "4b", 0.5, 0.5, 0.5], ["Ga", "4d", 0.75, 0.75, 0.75]], "relaxed_in": "r²SCAN", "starting_structure": "a measured one from the Crystallography Open Database"}, "ground_state": {"method": "r²SCAN", "program": "our DFT code", "energy_above_hull_meV_per_atom": 0, "magnetic_order": "none"}, "notes_on_the_results": {"notes": ["Within 1.5 eV of the Fermi level the density of states, per eV and atom and averaged over about 0.1 eV, is highest (0.33) at +0.05 eV. Within 1.5 eV of the Fermi level it is lowest (0.18) at the lower end of that range."]}, "run_times": {"this_property": ["Our DFT code, r²SCAN single point with density of states (4 atoms, 10×10×10 k-mesh, 19×19×19 k-mesh for the density of states): 12 s on 4 vCPUs (AMD EPYC)."]}}